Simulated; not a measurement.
{"formula": "KPbGaF6", "space_group": "P312", "property": "Bader charges", "method": {"name": "r²SCAN, with Bader's analysis of the density", "program": "our DFT code", "known_error": "In our tests on over 100 crystals, our DFT code's and VASP's mean charges of an element differed by 0.01 e in the median, and by about 0.3 e at most, in perchlorates, where our DFT code's match a calculation with all the electrons."}, "notes": ["A Bader charge is not an oxidation state: in a salt it's usually smaller, and in an alloy it also counts how the atoms share the space.", "Our own script averages the atoms' charges, and gives any maximum of the density on a bond between two like atoms of a non-metal or metalloid to those atoms.", "The values leave out spin–orbit coupling.", "The remaining notes are on the crystal's structure and ground state.", "Without spin–orbit coupling, the gap in r²SCAN of a halide of Tl or Pb is typically about 10% too narrow.", "With spin–orbit coupling a gap in r²SCAN is usually too narrow, so it needn't be nearer the real one than the gap without."], "values": {"mean_charges_e": {"K": 0.92, "Pb": 1.61, "Ga": 2.19, "F": -0.79}, "mean_basin_volumes_Å3": {"K": 21.2, "Pb": 23.5, "Ga": 6.5, "F": 17.0}}, "structure": {"cell": {"a": 5.933, "c": 5.23}, "sites": [["K", "1a", 0, 0, 0], ["Pb", "1d", "1/3", "2/3", 0.5], ["Ga", "1f", "2/3", "1/3", 0.5], ["F", "6l", 0.403, 0.0665, 0.7055]], "relaxed_in": "r²SCAN", "starting_structure": "a calculated one from the Alexandria database"}, "ground_state": {"method": "r²SCAN", "program": "our DFT code", "energy_above_hull_meV_per_atom": 65, "magnetic_order": "none"}, "notes_on_the_results": {"notes": ["The basins leave out 4% of the cell, where the density is under 0.001 electrons per bohr³."]}, "run_times": {"this_property": ["Our DFT code, r²SCAN single point with Bader charges (9 atoms, 7×7×7 k-mesh): 17 s on 4 vCPUs (Intel Xeon)."]}}